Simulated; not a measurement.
{"formula": "Ti2CrRh5", "space_group": "Pbam", "property": "magnetic ground state among collinear orders", "method": {"name": "r²SCAN", "program": "dft", "known_error": "On metals of V to Ni other than oxides and halides in our tests, it told rightly whether a magnet has a net moment or is an antiferromagnet in 82 of 96, made strong magnets' net moments 14% too large on average, and gave moments to 13 of 22 that have no magnetic order. Its competing phases and elements may have used any of our builds. Put on one zero, their energies agreed within 0.13 meV per atom in nine of ten, but about one magnetic run in fifty ended in another state."}, "notes": ["The moments are spins alone, and a site's is that within a sphere whose radius is about 0.4 of its atom's shortest bond.", "A label such as Rh1 counts that element's sites, in the structure's order.", "The polarisation is averaged over about 0.1 eV.", "Moments that are too large can reverse the polarisation's sign, as they do in iron.", "r²SCAN puts the magnetic metals Cr, Fe and Co too low in energy beside many of their compounds, so one that has been made can seem unstable, most of all where that element is among its competing phases.", "In our tests r²SCAN made most magnetic metals' net moments too large, a few by over half. A weak moment can be several times too large, and even a large one may not be real."], "caution": "Some of these results are doubtful; see the notes after them.", "structure": {"cell": {"a": 5.361, "b": 10.646, "c": 3.935}, "sites": [["Ti", "4g", 0.1942, 0.3614, 0], ["Cr", "2b", 0, 0, 0.5], ["Rh", "2d", 0, 0.5, 0.5], ["Rh", "4g", 0.2077, 0.1136, 0], ["Rh", "4h", 0.0534, 0.7554, 0.5]], "relaxed_in": "r²SCAN", "starting_structure": "a calculated one from the Alexandria database"}, "values": {"magnetic_order": "ferromagnetic", "kind_of_order_is_decided_in_this_method": true, "net_moment_μB_per_formula_unit": 2.72, "magnetisation_T": 0.28, "site_moments_μB": {"Cr": 2.78, "Rh1": -0.07, "Rh2": -0.1, "Rh3": -0.05}, "spin_polarisation_at_fermi_level_percent": 27, "list_of_orders": [{"order": "parallel spins", "energy_meV_per_magnetic_atom": 0}, {"order": "spins opposed in none of the Cr–Cr pairs at 3.94 Å and half at 5.96 Å", "energy_meV_per_magnetic_atom": 11.5}, {"order": "spins opposed in half of the Cr–Cr pairs at 3.94 Å and none at 5.96 Å", "energy_meV_per_magnetic_atom": 13.6}, {"order": "spins opposed in all of the Cr–Cr pairs at 3.94 Å and half at 5.96 Å", "energy_meV_per_magnetic_atom": 14.3}]}, "ground_state": {"method": "r²SCAN", "program": "dft", "energy_above_hull_meV_per_atom": 11}, "notes_on_the_results": {"notes": ["By their coarse meshes of k-points, the list's energies can be several meV off.", "This is the lowest state found from ten collinear starts. The list's distances and energies, per Cr, are from rougher runs with fewer k-points, on the structure relaxed from parallel spins. With the two compared states relaxed and with the full k-points, the best other state of short period (spins opposed in all of the pairs at 3.94 Å and all at 5.96 Å) lies 16.7 meV per Cr higher. An order that turns over less often, as with two layers up and two down, or unevenly, as with one spin in four, lies closer to parallel spins, at +13.1 meV per Cr with the full k-points, but isn't counted as the best other state. At least one more order whose period is longer than the shortest in its direction lies closer too, and isn't counted either. The list leaves out further states, from +17.4 up."]}}